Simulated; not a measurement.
{"formula": "Ca3BrCl5", "space_group": "Cmmm", "property": "refractive index and optical absorption", "method": {"name": "r²SCAN+rVV10 by independent particles, moved to HSE06's gap, without excitons, local fields, phonons or spin–orbit coupling", "program": "dft", "known_error": "In our tests on 54 crystals with direct gaps over 1.2 eV, it missed the refractive index measured below the gap by 3% on average, while Abbe numbers were about a quarter too high, and absorption near the edge was often only half the measured."}, "notes": ["The onsets rest on HSE06's gap, which is too narrow in such halides, and leave out excitons, which lower a real edge and so take back part of that error. In our tests on five, that gap lay from 1.5 eV under the measured edge of absorption to 0.3 above it.", "The remaining notes are on the crystal's structure and ground state.", "The gap of a halide in r²SCAN+rVV10 is typically 25 to 35% too narrow, by our tests."], "values": {"refractive_index_at_long_wavelengths": 1.67, "electronic_permittivity": 2.79, "refractive_index_at_589_nm": 1.69, "refractive_index_at_589_nm_by_polarisation": {"along a": 1.68, "along b": 1.69, "along c": 1.71}, "birefringence_at_long_wavelengths": 0.031, "birefringence_at_589_nm": 0.033, "abbe_number": 45, "onset_of_direct_absorption_at_1_per_μm_eV": 6.89, "onset_above_band_gap_eV": 0.44, "onset_of_direct_absorption_at_10_per_μm_eV": 7.12, "direct_absorption_at_589_nm_per_μm": 0, "efficiency_of_an_ideal_solar_cell_0.5_μm_thick_by_direct_absorption_percent": 0.0}, "structure": {"cell": {"a": 8.967, "b": 27.645, "c": 4.177}, "sites": [["Ca", "2a", 0, 0, 0], ["Ca", "2c", 0.5, 0, 0.5], ["Ca", "4i", 0, 0.336, 0], ["Ca", "4j", 0, 0.174, 0.5], ["Br", "4i", 0, 0.103, 0], ["Cl", "4h", 0.1973, 0, 0.5], ["Cl", "4i", 0, 0.2368, 0], ["Cl", "4i", 0, 0.4351, 0], ["Cl", "8q", 0.1963, 0.3322, 0.5]], "relaxed_in": "r²SCAN+rVV10", "starting_structure": "a calculated one from the Alexandria database"}, "ground_state": {"method": "r²SCAN+rVV10", "program": "dft", "energy_above_hull_meV_per_atom": 16, "magnetic_order": "none"}, "notes_on_the_results": {"notes": ["Every transition is moved up by 0.93 eV, which makes the least direct gap 6.45 eV, as in HSE06. That is also its band gap.", "The transition across r²SCAN+rVV10's least direct gap, at Γ, is forbidden or nearly so: its Kane energy 2|p|²/m is under 0.01 eV. The first transition at that point whose mean Kane energy is 1 eV or more lies 0.40 eV higher.", "Direct absorption that is under 1 per μm, but can still matter in a thick piece, begins at the least direct gap of 6.45 eV.", "Some polarisation reaches 1 per μm at 6.86 eV, and at 6.96 eV all of them do, a spread of 0.10 eV. By axis, it is first reached at 6.86 eV along a, 6.90 eV along b and 6.96 eV along c.", "Up to 13 eV, the mean ε₂, smoothed by 0.1 eV, has peaks of 4.5 at 8.9 eV and 4.7 at 10.3 eV."]}, "run_times": {"this_property": ["HSE06 single point with band energies (18 atoms, 15 k-points, bands at 7 k-points): 13 s on 16 vCPUs (AMD EPYC).", "r²SCAN+rVV10 single point with independent-particle optics (18 atoms, 40 k-points, 20-point k-mesh for the optics, 201 bands, k·p interpolation between the k-points): 2.1 min on 4 vCPUs (AMD EPYC).", "r²SCAN+rVV10 single point with independent-particle optics (18 atoms, 40 k-points, 1 k-point for the optics, 87 empty bands): 39 s on 4 vCPUs (AMD EPYC).", "Together these used 14 vCPU-minutes."]}}